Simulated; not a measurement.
{"formula": "TiSn3O8", "space_group": "Immm", "property": "point defect", "of": {"defect": "Cl on O's site", "site": ["O", "8m", 0.2392, 0, 0.1906]}, "method": {"name": "r²SCAN supercell at one k-point, searched from several starting structures in PBEsol, relaxed in VASP, given its energies by single points in our DFT code, corrected for its size, and set against HSE06's band edges, with VASP's changes of energy in a larger supercell of 252 atoms", "program": "VASP 6.6.1 for the supercells' structures, with our DFT code for their energies, our DFT code for the band edges and the permittivity, and pydefect 0.10.1 for the correction", "known_error": "Twenty donors' levels were 0.15 eV from measured ones on average, but the seven deeper than 0.1 eV were 0.4 off and the worst 1.4; formation energies were 0.5 eV off for Schottky and Frenkel pairs, nearly all in halides, and a like calculation of neutral oxygen vacancies was 0.8 eV off; those tests had no larger supercell. All those tests but the oxygen vacancies' had VASP's energies for the supercells, and not our DFT code's. The cells weren't relaxed again in our DFT code, which would usually change the energies only slightly. A capture's relaxation and emission peak are more sensitive to that."}, "notes": ["Only the nearest neighbours are listed, so longer bonds may be left out. An element's sites are numbered in the order in which the structure lists them. In such a compound of Ti, HSE06's gap may be too wide as well as too narrow, and the levels' depths err with it. The edges' error also passes into the formation energies of charged states, and of those with a shallow or localised carrier.", "The remaining notes are on the crystal's structure and ground state.", "The gap in r²SCAN is typically 20 to 30% too narrow, by our tests."], "caution": "Some of these results are doubtful; see the notes after them.", "values": {"host_band_gap_eV": 3.76, "stable_charges": [1, 0], "further_charges_may_be_stable": true, "transition_levels": [{"charges": "+1/0", "above_valence_band_eV": 3.16, "below_conduction_band_eV": 0.6, "kind": "electron localised at the defect"}], "formation_energy_with_fermi_level_at_valence_band_top_eV": {"+1": -0.56, "0": 2.61}, "formation_energy_with_fermi_level_in_mid_gap_eV": 1.32, "growth_for_these_energies": {"favours_the_defect": "most", "chemical_potentials_from_elements_at_0_K_eV": {"Cl": -1.2, "O": -2.29}, "in_equilibrium_with": ["the phases into which the crystal would decompose, in its place", "solid TiO₂ from the Materials Project", "solid SnCl₂ from the Materials Project"]}, "unpaired_electrons": {"+1": 0, "0": 1}, "capture_of_a_carrier": {"charge_before": 0, "captures": "hole", "zero_phonon_line_eV": 3.16, "relaxation_energy_eV": 0.75, "mean_phonon_energy_meV": 74, "huang_rhys_factor": 10.1, "classical_barrier_to_nonradiative_capture_eV": 1.93, "emission_peak_if_radiative_eV": 2.41, "emission_width_at_300_K_eV": 0.59}}, "structure": {"cell": {"a": 6.291, "b": 6.669, "c": 6.681}, "sites": [["Ti", "2a", 0, 0, 0], ["Sn", "2b", 0, 0.5, 0.5], ["Sn", "4f", 0.2492, 0.5, 0], ["O", "4g", 0, 0.2997, 0], ["O", "4h", 0, 0.1964, 0.5], ["O", "8m", 0.2392, 0, 0.1906]], "relaxed_in": "r²SCAN", "starting_structure": "an ordered model of a disordered alloy, made by putting other elements into a structure from the Materials Project or the Crystallography Open Database and relaxing it with the learned potential PET-OMat"}, "ground_state": {"method": "r²SCAN", "program": "our DFT code", "energy_above_hull_meV_per_atom": 28, "magnetic_order": "none"}, "notes_on_the_results": {"notes": ["Charges from +1 to −1 were calculated, in a supercell of 96 atoms whose images lie 11.3 Å apart. There, at one mean-value k-point, away from Γ, VASP relaxed 25 defect structures with PBEsol, and then, with r²SCAN, the best at each charge that the defect held. A relaxation stops, often at its first step in the second functional, once it is predicted to gain under 4 meV more in the first or 8 meV in the second, and that gain is counted. One that runs out of steps may have up to 50 meV left. The size correction (after Kumagai and Oba) uses a static permittivity of 19 to 23 by axis. Each of three sites of O had its own search through the charges. The numbers here are for the site O3, on which the defect costs least in r²SCAN, to within 0.05 eV, at a charge of 0.", "Aligned by the mean electrostatic potential, HSE06's valence-band top lies 0.83 eV below r²SCAN's, and its conduction-band bottom 0.48 eV above r²SCAN's, whose gap is 2.46 eV with the supercell's settings. These values leave out spin–orbit coupling, which hardly changes the ground state's gap. Unless it is said below, a deep level stays put while those edges move, so its depth changes by that edge's shift.", "The formation energies and levels are from single points in our DFT code with r²SCAN, at the same k-point, on the structures that VASP relaxed: the perfect cell's and the defect's at a charge of +1, and also as the trapped electron distorts it. The elements' energies are our DFT code's too, as the chemical potentials are. The structures, the spins, the orbitals that decide which states count, the changes in the larger supercell and the relaxation that follows a capture are VASP's. So are r²SCAN's own gap and band edges above, and the energy by which the perfect crystal traps a carrier, which therefore compares only roughly with the energies here. Any other structure's energy is VASP's, plus the two codes' difference at the nearest of those charges.", "With r²SCAN, VASP also relaxed the states that are stable or nearly so in a larger supercell, of 252 atoms whose images lie 14.8 Å apart, and corrected them likewise. That changed their energies by −0.12 eV at +1 and −0.10 eV at 0 with the electron trapped. The results include those changes, while the structures, the relaxation that follows a capture and any other state's energy are the first cell's. Counting from the valence-band top, the first cell alone gave (+1/0) at 3.15 eV. A still larger cell might move the formation energy by up to as much again, either way.", "At the level (+1/0) the electron is localised on a single Ti (one with 1 Cl and 5 O neighbours). Its energy is taken from the orbital that it fills, in the distorted cell with that orbital empty, since r²SCAN would spread it out, and moves with the conduction-band bottom from r²SCAN to HSE06. It isn't known whether the defect can turn negative, since no starting structure put a second electron into the first one's distortion.", "At a charge of +1, it has 2 Sn at 2.32 to 2.38 Å, 1 Ti at 2.36 Å and 1 O at 2.65 Å, where O had 1 Ti at 1.97 Å, 2 Sn at 2.07 Å and 1 O at 2.55 Å. At a charge of 0 the defect has the localised electron. 86% of its orbital is on one Ti. The Ti's 5 bonds to O, of 1.82 to 1.99 Å, lengthen by between 0.02 and 0.11 Å, and its bond to Cl, of 2.36 Å, shortens by 0.03 Å.", "These energies put the crystal 28 meV per atom above its competing phases of other formulas, which is within the functional's error, so it is taken as level with them, which narrows the chemical potentials' range or fixes them.", "At a charge of 0 the defect can capture a hole from the valence-band top, which frees 3.16 eV. The atoms then move, by 1.6 amu^½ Å in mass-weighted distance, and give 0.75 eV to phonons, so the emission peaks at 2.41 eV. Of that relaxation, 0.28 eV is the correction for the cell's size, mostly for the ions' polarisation beyond it. The motion and its forces are only those within the cell. By the forces that set off that motion, the phonons' mean energy is 74 meV, and so the Huang–Rhys factor is 10. That makes the band 0.56 eV wide at half its height in the cold, and 0.59 eV at 300 K. The two states' parabolas cross 1.9 eV up, which is the classical barrier to capture without light. Any error in HSE06's gap passes into these energies. Stiff modes rule the phonons' mean energy, so the Huang–Rhys factor is a lower bound. The hole is taken from its band's edge, though by this method it first traps itself in this crystal, by 0.26 eV, which would lower the zero-phonon line by as much. In our tests in GaN, this method's emission peaks were 0.15 to 0.9 eV too low.", "At a charge of −1 the extra electrons spread widely from each of the search's usual starting structures that settled in PBEsol, whose conduction band lies too low. A DX centre isn't ruled out.", "The levels on the other sites are only for information, and are from r²SCAN's energies in the first supercell, counted from HSE06's valence-band top. On O1 it costs 0.04 eV more in mid-gap, and has (+1/0) at 3.28 eV. On O2 it costs 0.75 eV more in mid-gap, and has (+1/0) at 3.29 eV.", "By this method an electron also traps itself in the perfect crystal, by 0.31 eV, so no more than the rest of its depth binds it to the defect.", "Cl₂ and O₂ are taken as no richer than at 1000 K and 1 bar, and all else is at 0 K. With the Fermi level less than 0.56 eV above the valence-band top its energy is below zero, so it would form until it had pushed the Fermi level back."]}, "run_times": {"this_property": ["Our DFT code, r²SCAN single point, 4 runs: from 6 s (12 atoms, 4×4×4 k-mesh) to 49 s (96 atoms, 1 k-point) on 4 vCPUs (Intel Xeon), summing to 2.1 min.", "Our DFT code, HSE06 single point with band energies (12 atoms, 4×4×4 k-mesh, bands at 1 k-point): 25 s on 16 vCPUs (Intel Xeon).", "Our DFT code, r²SCAN single point with band energies, 2 runs (12 atoms, 5×5×5 k-mesh): 8 s (bands at 4 k-points) and 21 s (bands at 18 k-points) on 4 vCPUs (Intel Xeon).", "Our DFT code, r²SCAN DFPT Γ-point phonons, permittivity and Born charges with their ground state (12 atoms, 108 k-points, further k-points of its own for the field's response): 29 s on 16 vCPUs (Intel Xeon).", "pydefect, finite-size charge corrections, 38 runs: 2 to 3 s each on 4 vCPUs (AMD EPYC), summing to 83 s.", "Its runs, timed or not, include those on the perfect crystal, and any on an element, but not those behind its hull of competing phases."]}}